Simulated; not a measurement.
{"formula": "Bi2SnO5", "space_group": "Pnma", "property": "Mössbauer parameters", "of": {"nucleus": "119Sn"}, "method": {"name": "r²SCAN", "program": "dft", "known_error": "In our tests its isomer shifts missed 27 measured ones by 0.12 mm/s on average, and its splittings were typically a quarter off, and too large for tin(II)."}, "notes": ["The parameters are for atoms at rest. Velocities are for the γ ray of 23.87 keV. The splitting has the sign of eQVzz, for the excited level's tabulated quadrupole moment Q of −132 mb (Stone, IAEA, INDC(NDS)-0833, 2021).", "The isomer shift is against CaSnO₃ or SnO₂, from the density at the nucleus by a straight line that is fitted to the measured shifts of 27 sites. How well it ranks similar crystals hasn't been tested.", "Spin–orbit coupling is left out, which can move the gradients at and beside Bi and Sn. In our tests it moved some heavy elements' by next to nothing, and Bi's in Bi₂Se₃ by over half.", "The remaining notes are on the crystal's structure and ground state.", "The gap in r²SCAN is typically 20 to 30% too narrow, by our tests.", "With spin–orbit coupling a gap in r²SCAN is usually too narrow, so it needn't be nearer the real one than the gap without."], "caution": "The crystal's structure or ground state is in some doubt; see the notes after the results.", "structure": {"cell": {"a": 8.05, "b": 3.823, "c": 15.898}, "sites": [["Bi", "4c", 0.1333, 0.25, 0.079], ["Bi", "4c", 0.1758, 0.25, 0.7461], ["Sn", "4c", 0.0968, 0.25, 0.4261], ["O", "4c", 0.226, 0.25, 0.3159], ["O", "4c", 0.308, 0.25, 0.4972], ["O", "4c", 0.3749, 0.25, 0.1429], ["O", "4c", 0.3989, 0.25, 0.6717], ["O", "4c", 0.4351, 0.25, 0.9577]], "relaxed_in": "r²SCAN", "starting_structure": "a calculated one from the Alexandria database"}, "values": {"sites": {"Sn": {"isomer_shift_mm_per_s": 0.13, "quadrupole_splitting_mm_per_s": -0.58, "Vzz_1e21_V_per_m2": 6.82, "asymmetry": 0.42, "Vzz_axis": "towards a neighbouring O"}}}, "ground_state": {"method": "r²SCAN", "program": "dft", "energy_above_hull_meV_per_atom": 87, "magnetic_order": "none"}, "notes_on_the_results": {"notes": ["By Löwdin's projections, Sn's valence shell holds 0.83 s and 1.49 p electrons, of which the p orbital along the axis of Vzz holds 0.49 electrons, and the two across it 0.50 each on average. These counts move charge from anions to cations, so they compare only between sites with like neighbours, and to about 0.03 electron. In our tests an imbalance of under 0.2 electron followed the gradient poorly. In a few test crystals an s electron was worth about +3.6 mm/s of shift, and a p electron −0.4.", "The remaining notes are on the crystal's structure and ground state.", "The ground state's band edges weren't searched for again with spin–orbit coupling, so its gap with that may be too wide."]}, "run_times": {"this_property": ["r²SCAN single point with electric field gradients (32 atoms, 80 k-points): 15 s on 16 vCPUs (AMD EPYC).", "r²SCAN single point (32 atoms, 80 k-points): 23 s on 16 vCPUs (AMD EPYC).", "Together these used 10 vCPU-minutes."]}}